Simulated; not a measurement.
{"formula": "BiAsO4", "space_group": "P2_1/c", "property": "surface energy and band edges", "of": {"face": "(0 0 1)", "termination": "O, with 2 O at 0.56 Å beneath it as cut"}, "method": {"name": "r²SCAN on a slab, with HSE06 for the band edges that are marked so", "program": "dft", "known_error": "In our tests on ten faces, ionisation energies were on average 0.4 eV off in HSE06 and 0.8 in r²SCAN, and up to 1.1 and 1.7 too low (MgO), and seven faces' affinities 0.3 and 0.4 eV off on average, and up to 0.9 and 1.2; the surface energy is untested."}, "notes": ["The band edges are the crystal's own, and leave out the face's states in the gap.", "The cut breaks 12.3 Bi–O (2.35 to 2.65 Å) bonds per nm², for the two new faces together.", "The slab is bare and stoichiometric. A learned potential (PET-OMat) chose its cut and starting positions, from which r²SCAN relaxed it, with its middle held. A reconstruction may have been missed.", "The remaining notes are on the crystal's structure and ground state.", "With spin–orbit coupling a gap in r²SCAN is usually too narrow, so it needn't be nearer the real one than the gap without."], "values": {"surface_energy_J_per_m2": 0.47, "ionisation_energy_eV": 8.14, "electron_affinity_eV": 4.18, "ionisation_energy_hse06_eV": 8.78, "electron_affinity_hse06_eV": 3.96, "gap_at_face_eV": 3.65, "filled_surface_states_above_valence_top_eV": 0.3, "tensile_surface_stress_averaged_over_directions_N_per_m": 1.0, "outer_atoms_move_out_from_slab_middle_A": {"O": 0.0}}, "structure": {"cell": {"a": 6.744, "b": 7.206, "c": 8.301, "beta": 126.66}, "sites": [["Bi", "4e", 0.1971, 0.1323, 0.2824], ["As", "4e", 0.3137, 0.6636, 0.202], ["O", "4e", 0.1347, 0.6433, 0.6124], ["O", "4e", 0.1629, 0.5035, 0.2372], ["O", "4e", 0.3599, 0.6018, 0.0267], ["O", "4e", 0.3878, 0.2076, 0.1084]], "relaxed_in": "r²SCAN", "starting_structure": "a measured one from the Crystallography Open Database", "slab": {"atoms": 72, "thickness_A": 20.0, "surface_cell": {"a": 6.74, "b": 7.21, "gamma": 90.0}}}, "ground_state": {"method": "r²SCAN", "program": "dft", "energy_above_hull_meV_per_atom": 0, "magnetic_order": "none"}, "notes_on_the_results": {"notes": ["The values leave out spin–orbit coupling, which takes the crystal's gap from 3.95 to 3.47 eV, and can move both band edges.", "The remaining notes are on the crystal's structure and ground state.", "Without spin–orbit coupling, a wide gap in r²SCAN of an oxide of Bi is typically within about 10% of the measured edge of absorption."]}, "run_times": {"this_property": ["The learned potential PET-OMat, first guess at the structure, which DFT may not use (24 atoms): 12 s on 4 vCPUs (AMD EPYC).", "The learned potential PET-OMat, screening and relaxations of candidate slabs, 3 runs (at most 128 atoms): from 2.2 min (1 face) to 11 min (14 faces) on 16 vCPUs (AMD EPYC), summing to 15 min.", "r²SCAN relaxation in a fixed cell, 4 runs (cell with vacuum): from 25 s (72 atoms, 9 k-points, 8 steps) to 2.2 min (120 atoms, 6 k-points, 7 steps) on 16 vCPUs, summing to 4.1 min.", "r²SCAN relaxation in a fixed cell, 2 runs (48 atoms, 9 k-points, cell with vacuum, 8 steps): 83 s to 2.1 min each on 4 vCPUs (Intel Xeon).", "r²SCAN single point, 6 runs (cell with vacuum): from 10 s (48 atoms, 9 k-points) to 74 s (120 atoms, 9 k-points) on 16 vCPUs, summing to 3.2 min.", "r²SCAN single point, 6 runs: from 10 s (24 atoms, 36 k-points) to 22 s (48 atoms, 9 k-points, cell with vacuum) on 4 vCPUs, summing to 93 s.", "r²SCAN single point with band energies, 3 runs (9 k-points, cell with vacuum): from 32 s (72 atoms, bands at 20 k-points) to 2.1 min (120 atoms, bands at 17 k-points) on 16 vCPUs, summing to 4.0 min.", "r²SCAN single point with band energies, 2 runs (24 atoms, bands at 1 k-point): 7 s (20 k-points) and 12 s (3×3×3 k-mesh) on 4 vCPUs.", "HSE06 single point with band energies (24 atoms, 20 k-points, bands at 5 k-points): 23 s on 16 vCPUs (AMD EPYC).", "HSE06 single point, 3 runs (4 k-points, cell with vacuum): from 28 s to 99 s (both of those: 48 atoms) on 16 vCPUs, summing to 3.4 min.", "Together these used 8.5 vCPU-hours.", "These runs were for 3 cuts of its faces together."]}}